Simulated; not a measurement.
{"formula": "Ba2AgWO6", "space_group": "C2/m", "property": "magnetic ground state among collinear orders", "method": {"name": "r²SCAN", "program": "dft", "known_error": "On insulators without a U in our tests, it told rightly whether a magnet has a net moment or is an antiferromagnet in 124 of 135, missed measured ordered moments by 0.4 μB on average, and gave an order to 9 of 22 that really have none. Its competing phases and elements may have used one too. Put on one zero, their energies agreed within 0.13 meV per atom in nine of ten, but about one magnetic run in fifty ended in another state."}, "notes": ["The moments are spins alone, and a site's is that within a sphere whose radius is about 0.4 of its atom's shortest bond.", "A label such as O2 counts that element's sites, in the structure's order.", "The values with spin–orbit coupling rest on a further run, with no atom moved and the spins started along c. All the others leave it out."], "caution": "Some of these results are doubtful; see the notes after them.", "values": {"magnetic_order": "antiferromagnetic", "kind_of_order_is_decided_in_this_method": true, "net_moment_μB_per_formula_unit": 0.0, "site_moments_μB": {"Ag": [0.4, -0.4], "O2": [0.07, -0.07]}, "with_spin_orbit": {"sizes_of_spin_moments_μB": {"Ag": 0.39}}, "without_it_on_the_same_k_points": {"sizes_of_spin_moments_μB": {"Ag": 0.39}}, "list_of_orders": [{"order": "the ground state's order (spins opposed in none of the Ag–Ag pairs at 5.73 Å, all at 5.77 Å, none at 6.00 Å and all at 6.02 Å)", "energy_meV_per_magnetic_atom": -63}, {"order": "spins opposed in none of the Ag–Ag pairs at 5.73 Å, all at 5.77 Å, all at 6.00 Å and none at 6.02 Å", "energy_meV_per_magnetic_atom": -63}, {"order": "spins opposed in all of the Ag–Ag pairs at 5.73 Å, none at 5.77 Å, half at 6.00 Å and half at 6.02 Å", "energy_meV_per_magnetic_atom": -62}, {"order": "no moments", "energy_meV_per_magnetic_atom": -6.9}, {"order": "parallel spins", "energy_meV_per_magnetic_atom": 0}]}, "structure": {"cell": {"a": 10.542, "b": 5.727, "c": 5.769, "beta": 122.89}, "sites": [["Ag", "2a", 0, 0, 0], ["Ba", "4i", 0.2498, 0, 0.7443], ["W", "2d", 0, 0.5, 0.5], ["O", "4i", 0.2865, 0, 0.2437], ["O", "8j", 0.0236, 0.263, 0.2894]], "relaxed_in": "r²SCAN", "starting_structure": "a calculated one from the Alexandria database"}, "ground_state": {"method": "r²SCAN", "program": "dft", "energy_above_hull_meV_per_atom": 42}, "notes_on_the_results": {"notes": ["By their coarse meshes of k-points, the list's energies can be several meV off.", "Spins are parallel out to 5.73 Å, and opposed in all of the Ag–Ag pairs at 5.77 Å and in none at 6.00 Å. The spins form alternating (001) layers, 4.8 Å apart.", "This is the lowest state found from nine collinear starts. The list's distances and energies, per Ag, are from rougher runs with fewer k-points, on the structure relaxed from parallel spins. With the full k-points, and relaxed only where that promised a gain, this state lies 56 meV per Ag below parallel spins. Relaxing this order promised next to no gain, so its structure is the one to which the parallel start relaxed. The list leaves out further states, from −0.9 up. In the list, the states at −6.9 and 0 are metals.", "Without a U, the gap in r²SCAN of a compound with moments on an open d shell can be several times too narrow."]}}